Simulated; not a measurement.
{"formula": "YNb2N4", "space_group": "Cmcm", "property": "relaxed structure and formation energy", "method": {"name": "r²SCAN", "program": "dft", "known_error": "On compounds other than oxides and halides in our tests, it missed measured formation enthalpies by 0.06 eV per atom and volumes by 1.6% on average. Its competing phases and elements may have used one too. Put on one zero, their energies agreed within 0.13 meV per atom in nine of ten, but about one magnetic run in fifty ended in another state."}, "notes": ["A learned potential took the relaxation's first steps, and DFT finished it. No distortion of lower symmetry was looked for, except any that an order of spins or orbitals brings, so the crystal may be unstable against one.", "The hull is built from a list of measured and predicted phases of these elements, in the same method. Most of those were relaxed by a learned potential and then loosely by DFT, which in a few left the potential's cell as it was.", "In our tests the cohesive energies of 22 transition metals missed by 0.4 eV per atom on average, and a compound carries its elements' errors in proportion.", "The states at the Fermi level are averaged over about 0.1 eV.", "A label such as N1 counts that element's sites, in the structure's order.", "The formation energy is relative to hcp Y (ferromagnetic in r²SCAN, unlike the real metal; the moments lower that metal by about 40 meV per Y atom), bcc Nb and N₂ molecules.", "Our list of phases has no other structure of this formula, so none was compared."], "values": {"formation_energy_eV_per_atom": -1.46, "energy_above_hull_meV_per_atom": 0, "cohesive_energy_eV_per_atom": 6.62, "band_gap_eV": 0.0, "states_at_fermi_level_per_eV_per_atom": 0.18, "unenhanced_sommerfeld_coefficient_mJ_per_K2_per_mol_of_atoms": 0.41, "density_g_per_cm3": 6.69, "volume_Å3_per_atom": 11.72, "magnetic_order": "none", "dimensions_of_bonding": 3, "is_polar": false, "nearest_neighbours_Å": {"Nb–N": 2.02, "Y–N": 2.35}, "neighbours": {"Y": "8 N (2 at 2.35, 4 at 2.42 and 2 at 2.83 Å), 2 Y at 3.12 Å and 10 Nb (2 at 3.21, 4 at 3.49 and 4 at 3.63 Å) [1 more N at 3.35 Å]", "Nb": "6 N (1 at 2.02, 1 at 2.13 and 4 at 2.16 Å), 5 Nb (1 at 2.98, 2 at 3.12 and 2 at 3.23 Å) and 5 Y (1 at 3.21, 2 at 3.49 and 2 at 3.63 Å) [NbN₆ octahedron, angles 82 to 94°]", "N1": "4 Nb at 2.16 Å and 2 Y at 2.83 Å", "N2": "2 Nb at 2.02 Å (137° apart) and 2 Y at 2.35 Å", "N3": "3 Nb (1 at 2.13 and 2 at 2.16 Å) and 2 Y at 2.42 Å"}, "lowest_mixture_of_other_formulas": [{"formula": "Nb3N5", "space_group": "Cmcm", "share_of_atoms": 0.49, "formation_energy_eV_per_atom": -1.075, "structure_is_from": "the Materials Project"}, {"formula": "YN", "space_group": "Fm-3m", "share_of_atoms": 0.286, "formation_energy_eV_per_atom": -1.959, "structure_is_from": "the Materials Project"}, {"formula": "Nb5N6", "space_group": "P6_3/mcm", "share_of_atoms": 0.225, "formation_energy_eV_per_atom": -1.285, "structure_is_from": "the Materials Project"}], "energy_above_that_mixture_meV_per_atom": -86}, "structure": {"cell": {"a": 3.122, "b": 10.196, "c": 10.31}, "sites": [["Y", "4c", 0, 0.1154, 0.25], ["Nb", "8f", 0, 0.3707, 0.0678], ["N", "4a", 0, 0, 0], ["N", "4c", 0, 0.4436, 0.25], ["N", "8f", 0, 0.2686, 0.6129]], "relaxed_in": "r²SCAN", "before_relaxation": {"source": "a calculated one from the Open Quantum Materials Database", "space_group": "Cmcm", "cell": {"a": 3.131, "b": 10.237, "c": 10.371}, "sites": [["Y", "4c", 0, 0.1157, 0.25], ["Nb", "8f", 0, 0.3707, 0.068], ["N", "4a", 0, 0, 0], ["N", "4c", 0, 0.4437, 0.25], ["N", "8f", 0, 0.2686, 0.6144]]}}, "notes_on_the_results": {"notes": ["Through its 8 N, Y shares faces with 2 Y, edges with 10 Nb, and corners with 2 Y and 4 Nb. Through its 6 N, Nb shares edges with 5 Y and 5 Nb, and corners with 2 Y and 3 Nb (Nb–N–Nb 137 to 180°).", "The relaxed crystal is itself among the listed phases, one from OQMD.", "No lower state came from starting with parallel spins."]}, "run_times": {"relaxation_and_ground_state": ["The learned potential PET-MAD, first guess at the structure, which DFT may not use (14 atoms): 11 s on 4 vCPUs (AMD EPYC).", "r²SCAN single point, 4 runs (14 atoms): from 11 s (192 k-points, light settings) to 26 s (80 k-points, spin-polarised) on 4 vCPUs (AMD EPYC), summing to 76 s.", "r²SCAN single point (14 atoms, 576 k-points): 10 s on 16 vCPUs (AMD EPYC).", "r²SCAN relaxation, 2 runs (14 atoms): 10 s (240 k-points, 6 steps) and 15 s (576 k-points, 5 steps) on 16 vCPUs (AMD EPYC).", "r²SCAN single point with band energies (14 atoms, 324 k-points, bands at 274 k-points): 15 s on 16 vCPUs (AMD EPYC).", "Together these used 19 vCPU-minutes."]}}